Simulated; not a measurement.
{"formula": "Mn5Ru6Ga", "space_group": "Cmmm", "property": "relaxed structure and formation energy", "method": {"name": "r²SCAN", "program": "dft", "known_error": "On magnetic metals in our tests, it missed measured formation enthalpies by 0.08 eV per atom and volumes by 2% on average. Its competing phases and elements may have used any of our builds. Put on one zero, their energies agreed within 0.13 meV per atom in nine of ten, but about one magnetic run in fifty ended in another state."}, "notes": ["A learned potential took the relaxation's first steps, and DFT finished it. No distortion of lower symmetry was looked for, except any that an order of spins or orbitals brings, so the crystal may be unstable against one.", "The hull is built from a list of measured and predicted phases of these elements, in the same method. Most of those were relaxed by a learned potential and then loosely by DFT, which in a few left the potential's cell as it was.", "In our tests the cohesive energies of 22 transition metals missed by 0.4 eV per atom on average, and a compound carries its elements' errors in proportion.", "The states at the Fermi level are averaged over about 0.1 eV.", "A label such as Mn1 counts that element's sites, in the structure's order.", "The formation energy is relative to antiferromagnetic δ-Mn (lower in r²SCAN than its usual form), hcp Ru and α-Ga.", "Our list of phases has no other structure of this formula, so none was compared.", "r²SCAN can give a metal moments that are too large, or that the real one lacks, and can choose the wrong order.", "r²SCAN's large moments on Mn made several metals' volumes over 5% too large in our tests."], "structure": {"cell": {"a": 4.228, "b": 12.676, "c": 5.998}, "sites": [["Mn", "2a", 0, 0, 0], ["Mn", "4i", 0, 0.3323, 0], ["Mn", "4j", 0, 0.3336, 0.5], ["Ru", "4l", 0, 0.5, 0.2465], ["Ru", "8n", 0, 0.167, 0.2487], ["Ga", "2d", 0, 0, 0.5]], "relaxed_in": "r²SCAN", "before_relaxation": {"source": "a calculated one from the Alexandria database", "space_group": "Cmmm", "cell": {"a": 4.241, "b": 12.721, "c": 6.004}, "sites": [["Mn", "2a", 0, 0, 0], ["Mn", "4i", 0, 0.3321, 0], ["Mn", "4j", 0, 0.3342, 0.5], ["Ru", "4l", 0, 0.5, 0.2441], ["Ru", "8n", 0, 0.1679, 0.2477], ["Ga", "2d", 0, 0, 0.5]]}}, "values": {"formation_energy_eV_per_atom": -0.181, "energy_above_hull_meV_per_atom": 12, "cohesive_energy_eV_per_atom": 4.91, "band_gap_eV": 0.0, "states_at_fermi_level_per_eV_per_atom": 0.51, "unenhanced_sommerfeld_coefficient_mJ_per_K2_per_mol_of_atoms": 1.21, "density_g_per_cm3": 9.82, "volume_Å3_per_atom": 13.39, "magnetic_order": "ferromagnetic", "kind_of_order_is_decided_in_this_method": true, "net_moment_μB_per_formula_unit": 14.88, "dimensions_of_bonding": 3, "is_polar": false, "nearest_neighbours_Å": {"Mn–Ru": 2.57, "Ru–Ga": 2.6}, "neighbours": {"Mn1": "8 Ru (4 at 2.58 and 4 at 2.59 Å), 4 Mn at 3.00 Å and 2 Ga at 3.00 Å", "Mn2": "8 Ru (2 at 2.57 and 6 at 2.59 Å) and 6 Mn (2 at 2.97 and 4 at 3.00 Å)", "Mn3": "8 Ru (2 at 2.59 and 6 at 2.60 Å), 2 Ga at 2.99 Å and 4 Mn (2 at 2.99 and 2 at 3.00 Å)", "Ru1": "6 Mn (2 at 2.58, 2 at 2.59 and 2 at 2.60 Å), 2 Ga at 2.60 Å and 6 Ru (1 at 2.96, 4 at 2.99 and 1 at 3.04 Å)", "Ru2": "7 Mn (1 at 2.57, 4 at 2.59 and 2 at 2.60 Å), 1 Ga at 2.60 Å and 6 Ru (3 at 2.98, 2 at 2.99 and 1 at 3.01 Å)", "Ga": "8 Ru at 2.60 Å and 6 Mn (4 at 2.99 and 2 at 3.00 Å)"}, "lowest_mixture_of_other_formulas": [{"formula": "MnRu", "space_group": "Pm-3m", "share_of_atoms": 0.667, "formation_energy_eV_per_atom": -0.122, "structure_is_by_analogy": true}, {"formula": "Ru2MnGa", "space_group": "Fm-3m", "share_of_atoms": 0.333, "formation_energy_eV_per_atom": -0.337, "structure_is_from": "the Materials Project"}], "energy_above_that_mixture_meV_per_atom": 12}, "run_times": {"relaxation_and_ground_state": ["The learned potential PET-OMat, first guess at the structure, which DFT may not use (12 atoms): 9 s on 4 vCPUs (AMD EPYC).", "r²SCAN single point (12 atoms, 72 k-points, spin-polarised): 37 s on 4 vCPUs (AMD EPYC).", "r²SCAN single point (12 atoms, 270 k-points, spin-polarised, light settings): 28 s on 16 vCPUs (AMD EPYC).", "r²SCAN relaxation, 4 runs (spin-polarised): from 18 s (12 atoms, 270 k-points, 5 steps) to 72 s (24 atoms, 120 k-points, 7 steps) on 16 vCPUs, summing to 2.6 min.", "r²SCAN single point, 34 runs (spin-polarised): from 6 s (12 atoms, 320 k-points, light settings) to 55 s (24 atoms, 192 k-points, light settings) on 16 vCPUs, summing to 14 min.", "r²SCAN single point (24 atoms, 30 k-points, spin-polarised): 12 s on 4 vCPUs (AMD EPYC).", "r²SCAN single point with band energies (12 atoms, 540 k-points, bands at 244 k-points, spin-polarised): 24 s on 16 vCPUs (AMD EPYC).", "Together these used 4.7 vCPU-hours."]}}